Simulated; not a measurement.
{"formula": "La4GeP2S", "space_group": "P2/m", "property": "orbital make-up of the electronic states", "method": {"name": "r²SCAN+rVV10, with Löwdin's projections of the states", "program": "our DFT code", "known_error": "In our tests on 61 crystals, our DFT code and VASP agreed within 0.05 eV on a centre and 1 point on a share nine times in ten, but another choice of orbitals often changes a share by 10 to 60% of itself, and typically moves a centre by 0.1 eV, or by 0.3 for an early metal's d and 0.7 for a metal's p."}, "notes": ["Our DFT code projects the states on free atoms' orbitals, made orthogonal by Löwdin's method, and our own script averages over energy, so counts and shares are approximate.", "A shell's centre is the mean energy of the middle 80% of its filled states, over all its element's atoms, and its marks are the means around their 10% and 90% points. Its count includes its share of the bonds, so a formally empty shell has one too.", "Energies are from the Fermi level, and states are counted down to −12 eV, or −17 for La 5d, Ge 4s, Ge 4p, P 3p and S 3p. A shell may have gaps between its marks, so its centre is a mean and needn't be a level. Weight in a distant band can pull a mark far out, and the centre too.", "Densities of states are of both spins, and are converged to about 5%, except beside narrow peaks and in dips. Those at the Fermi level are averaged over about 0.1 eV, so beside a steep edge they take in its tail.", "The rest of the states lies in shells that aren't named, such as most elements' outer s, or in no orbital, as between the atoms. Most metals' empty p shells aren't projected on, so their neighbours' counts and shares take in part of that weight.", "The d shell of La is wide enough to take in part of the neighbours' states, so its weight in the filled states and at the Fermi level can be too high.", "The f shell of La is empty in the free atom, so its count is mixed in from other states, and its weight in the filled states and at the Fermi level depends much on the projection."], "structure": {"cell": {"a": 7.419, "b": 4.275, "c": 7.436, "beta": 109.34}, "sites": [["La", "2m", 0.2466, 0, 0.7442], ["La", "2n", 0.2532, 0.5, 0.2551], ["Ge", "1a", 0, 0, 0], ["P", "1f", 0, 0.5, 0.5], ["P", "1g", 0.5, 0, 0.5], ["S", "1e", 0.5, 0.5, 0]], "relaxed_in": "r²SCAN+rVV10", "starting_structure": "a calculated one from the Alexandria database"}, "values": {"filled_shells": {"La 5d": {"electrons_per_atom": 2.0, "centre_eV": null, "lower_mark_eV": null, "upper_mark_eV": -0.5}, "La 4f": {"electrons_per_atom": 0.2, "centre_eV": -1.62, "lower_mark_eV": -4.8, "upper_mark_eV": -0.4}, "Ge 4s": {"electrons_per_atom": 1.4, "centre_eV": -7.18, "lower_mark_eV": -7.3, "upper_mark_eV": -6.6}, "Ge 4p": {"electrons_per_atom": 3.1, "centre_eV": -0.86, "lower_mark_eV": -3.9, "upper_mark_eV": -0.4}, "P 3p": {"electrons_per_atom": 3.9, "centre_eV": -2.04, "lower_mark_eV": -2.9, "upper_mark_eV": -1.4}, "S 3p": {"electrons_per_atom": 4.7, "centre_eV": -3.71, "lower_mark_eV": -4.1, "upper_mark_eV": -2.7}}, "states_at_the_fermi_level_per_eV_per_atom": 0.15, "mean_states_per_eV_per_atom_in_ranges_from_the_fermi_level": {"−1.5 to 0 eV": 0.51, "−0.3 to 0 eV": 0.23, "0 to 0.3 eV": 0.15, "0 to 1.5 eV": 0.35}, "shares_at_the_fermi_level_percent": {"La 5d": 47, "Ge 4p": 28, "P 3p": 11, "La 4f": 9, "S 3p": 1, "the rest": 3}, "states_at_the_fermi_level_per_eV_per_atom_of_its_element": {"La 5d": 0.14, "La 4f": 0.025, "Ge 4s": 0.001, "Ge 4p": 0.33, "P 3p": 0.065, "S 3p": 0.01}}, "ground_state": {"method": "r²SCAN+rVV10", "program": "our DFT code", "energy_above_hull_meV_per_atom": 28, "magnetic_order": "none"}, "notes_on_the_results": {"notes": ["Part of La 5d lies far down, among the s bands, which pull its lower mark down to −8.2 eV, and can pull its centre too, which comes out at −2.42 eV, so neither is given as a value.", "Within 1.5 eV of the Fermi level the density of states, per eV and atom and averaged over about 0.1 eV, is highest (1.19) at −0.80 eV. It stays above half of that from −0.97 to −0.38 eV. Within 1.5 eV of the Fermi level it is lowest (0.020) at −1.30 eV."]}, "run_times": {"this_property": ["Our DFT code, r²SCAN+rVV10 single point with density of states (8 atoms, 200 k-points, 1,500-point k-mesh for the density of states): 41 s on 16 vCPUs (AMD EPYC)."]}}